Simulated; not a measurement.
{"formula": "K2LiTl3Cl6", "space_group": "C2/m", "property": "relaxed structure and formation energy", "method": {"name": "r²SCAN+rVV10", "program": "our DFT code"}, "notes": ["A learned potential took the relaxation's first steps, and DFT finished it. No distortion of lower symmetry was looked for, except any that an order of spins or orbitals brings, so the crystal may be unstable against one.", "The values with spin–orbit coupling rest on a further run, with no atom moved. All the others leave it out. In our tests on six compounds, our DFT code and VASP differed by 0.01 eV per atom on average in the coupling's effect on the formation energy.", "The hull is built from a list of measured and predicted phases of these elements, in the same method. Most of those were relaxed by a learned potential and then loosely by DFT, which in a few left the potential's cell as it was.", "Without spin–orbit coupling, which lowers free atoms of Tl, Pb, Bi and Po, the cohesive energy is too high.", "A label such as Tl1 counts that element's sites, in the structure's order.", "The formation energy is relative to bcc K, bcc Li, hcp Tl and Cl₂ molecules.", "Our list of phases has no other structure of this formula, so none was compared.", "Without spin–orbit coupling, the gap in r²SCAN+rVV10 of a halide of Tl or Pb is typically about 10% too narrow.", "With spin–orbit coupling a gap in r²SCAN+rVV10 is usually too narrow, so it needn't be nearer the real one than the gap without."], "values": {"formation_energy_eV_per_atom": -1.676, "energy_above_hull_meV_per_atom": 48, "cohesive_energy_eV_per_atom": 3.21, "band_gap_eV": 3.62, "gap_is_direct": false, "least_direct_gap_eV": 3.84, "density_g_per_cm3": 4.44, "volume_Å3_per_atom": 28.41, "magnetic_order": "none", "formation_energy_with_spin_orbit_eV_per_atom": -1.633, "band_gap_with_spin_orbit_eV": 3.42, "least_direct_gap_with_spin_orbit_eV": 3.64, "dimensions_of_bonding": 3, "is_polar": false, "nearest_neighbours_Å": {"Li–Cl": 2.61, "K–Cl": 3.05, "Tl–Cl": 3.07}, "neighbours": {"K": "6 Cl (2 at 3.05, 2 at 3.06 and 2 at 3.10 Å) [KCl₆ octahedron, angles 75 to 97°]", "Li": "6 Cl (4 at 2.61 and 2 at 2.90 Å) [LiCl₆ octahedron, uneven bonds]", "Tl1": "6 Cl (4 at 3.14 and 2 at 3.22 Å) [TlCl₆ octahedron, angles 72 to 108°]", "Tl2": "6 Cl (2 at 3.07, 2 at 3.13 and 2 at 3.39 Å) [TlCl₆ octahedron, uneven bonds, angles 77 to 101°]", "Cl1": "1 Li at 2.90 Å, 3 Tl (2 at 3.07 and 1 at 3.22 Å) and 2 K at 3.10 Å", "Cl2": "1 Li at 2.61 Å, 2 K at 3.05 and 3.06 Å and 3 Tl (1 at 3.13, 1 at 3.14 and 1 at 3.39 Å)"}, "lowest_mixture_of_other_formulas": [{"formula": "TlCl", "space_group": "Pm-3m", "share_of_atoms": 0.5, "formation_energy_eV_per_atom": -1.214, "structure_is_from": "the Materials Project"}, {"formula": "KCl", "space_group": "Fm-3m", "share_of_atoms": 0.333, "formation_energy_eV_per_atom": -2.288, "structure_is_from": "the Materials Project"}, {"formula": "LiCl", "space_group": "Fm-3m", "share_of_atoms": 0.167, "formation_energy_eV_per_atom": -2.126, "structure_is_from": "the Materials Project"}], "energy_above_that_mixture_meV_per_atom": 48}, "structure": {"cell": {"a": 7.496, "b": 12.65, "c": 7.587, "beta": 108.63}, "sites": [["K", "4g", 0, 0.3369, 0], ["Li", "2a", 0, 0, 0], ["Tl", "2d", 0, 0.5, 0.5], ["Tl", "4h", 0, 0.1773, 0.5], ["Cl", "4i", 0.2245, 0, 0.7509], ["Cl", "8j", 0.2127, 0.1454, 0.2092]], "relaxed_in": "r²SCAN+rVV10", "before_relaxation": {"source": "a calculated one from the Alexandria database", "space_group": "C2/m", "cell": {"a": 7.683, "b": 13.114, "c": 7.728, "beta": 109.5}, "sites": [["K", "4g", 0, 0.3343, 0], ["Li", "2a", 0, 0, 0], ["Tl", "2d", 0, 0.5, 0.5], ["Tl", "4h", 0, 0.1695, 0.5], ["Cl", "4i", 0.2317, 0, 0.7537], ["Cl", "8j", 0.2142, 0.1448, 0.2113]]}}, "notes_on_the_results": {"notes": ["Through its 6 Cl, Li shares edges with 6 Tl, and corners with 6 Tl. Through its 6 Cl, each Tl shares edges with 2 Li and 6 Tl, and corners with 2 Li. That count leaves out K.", "No moments survive from a start with parallel spins.", "The band gap is indirect, from the zone-boundary point k = (0, 0, 0.5) to the zone-boundary point k = (0, 1, 0). The least direct gap lies at the zone-boundary point k = (0, 1, 0). Here k is in the reciprocal axes of the conventional cell."], "on_the_method": {"known_error": "On compounds with a large volume per atom in our tests, it missed measured formation enthalpies by 0.06 eV per atom and volumes by 1.7% on average. Its competing phases and elements may have used any of our builds. Put on one zero, their energies agreed within 0.13 meV per atom in nine of ten, but about one magnetic run in fifty ended in another state."}}, "run_times": {"relaxation_and_ground_state": ["The learned potential PET-MAD, first guess at the structure, which DFT may not use (12 atoms): 11 s on 4 vCPUs (AMD EPYC).", "Our DFT code, r²SCAN+rVV10 single point, 2 runs (12 atoms, 3×3×3 k-mesh): 12 s and 21 s (spin-polarised) on 4 vCPUs (Intel Xeon).", "Our DFT code, r²SCAN+rVV10 relaxation, 2 runs (12 atoms): 9 s (3×3×3 k-mesh, 7 steps) and 12 s (5×5×5 k-mesh, 2 steps) on 16 vCPUs (Intel Xeon).", "Our DFT code, r²SCAN+rVV10 single point with band energies, 2 runs (12 atoms, 3×3×3 k-mesh): 4 s (bands at 37 k-points) and 6 s (bands at 78 k-points) on 16 vCPUs.", "Our DFT code, r²SCAN+rVV10+SOC single point with band energies, 2 runs (12 atoms, 3×3×3 k-mesh): 10 s (bands at 11 k-points) and 10 s (with a search for the band edges over many further k-points) on 16 vCPUs (Intel Xeon).", "Together these used 17 vCPU-minutes."]}}